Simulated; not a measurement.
{"case": "O as an interstitial at the interface of C54-TiSi₂(010) on Si(001)", "method": "The results below are calculated by density functional theory, and not measured. Each follows the name of its functional. The learned potential PET-MAD relaxed 318 starting structures. From its lowest, the roomiest holes and displacements of the best, r²SCAN in our DFT code (PAW, 500 eV, Gaussian smearing of 0.1 eV) relaxed 32 to 0.02 eV/Å on a shifted 3×3 k-mesh, and gave the listed sites' values on 5×5. The slab has a dipole correction. Its two ends are held, at the distance that PET-MAD's relaxation or else the clean cell gave, unless r²SCAN's stress across it was over 0.3 GPa and so reset that. HSE06, also in our DFT code, ran on the whole cell at r²SCAN's structures. Its value is its difference from r²SCAN on 3×3, added to r²SCAN's. Taking that on 2×2 instead moves the energies and shifts that are given by up to 0.03 eV. For 4 of HSE06's sites our DFT code warned that a state with a gap or unpaired electrons might lie lower, which wasn't pursued. Band edges are the bulk crystal's in the same functional, placed in the cell by the potential at its atoms. For the lower density, only each region's lowest site, and any undistorted rival of a distorted one, were relaxed again by r²SCAN in a wider cell, with spin where they had it and values on 3×3. The meshes leave a change of under about 0.03 eV between the densities unresolved. A site has spin only where a moment is given. Nothing has spin–orbit coupling.", "check_against_measurements": "This method failed its check against measurements: r²SCAN missed 14 segregation and partition energies at silicides and germanides by 0.46 eV (root mean square), against 0.28 eV for guessing zero, though nearly all of those rest on one study each and about half weren't at equilibrium. Its shifts at the lowest site missed 22 measured changes in the effective barrier, mostly at unknown densities of dopant, by 0.26 eV, against 0.29 eV for guessing no change, and had the right sign for only 11 of the 15 that were 0.1 eV or more. No measurement tested the segregation energy from the semiconductor's interior, which site is lowest, the barriers themselves, or any value in HSE06 or at the lower density.", "numerical_checks": "In 24 cases at contacts, r²SCAN single points in VASP came within 0.08 eV of our DFT code's for one segregation energy each and any shift, and a finer k-mesh moved those by up to 0.04 eV. A longer search found no lower site for that energy but for a form of Se in Si that only a dense sheet can take. A slab thinner by a fifth moved four dopants' energies at one contact by up to 0.07 eV from the semiconductor's interior and 0.13 eV from the metal's.", "limits": "This is one ordered interface at 0 K, with one dopant atom in each cell. It has no steps, dislocations, vacancies, clusters or second phases, which can dominate a real sample, and nothing tests whether so much of the dopant would dissolve.", "interface": "Calculated figures here are r²SCAN's, unless another method is named. C54-TiSi₂ (space group Fddd, with a = 8.23, b = 4.78 and c = 8.52 Å before straining) is laid with its (010) face on Si(001), and its [1 0 0] direction along the semiconductor's [3 1 0]. The semiconductor has r²SCAN's own lattice, and the contact is strained to fit it, by +4.6% along that direction and +1.0% across it. That leaves it under a mean tension of 5.6 GPa, which a relaxed film lacks. That stress lowers a dopant's energy inside the contact by about 0.17 eV for each 5 Å³ that it adds, and does the opposite for one that shrinks the crystal. This orientation was picked because it fits a small cell, and needn't be the one in which a real film grows. The Si ends in a plane of 5 Si, with 1 bond between those atoms. The next plane has 1 Ti, and the one over it 4 Si and 2 Ti. The bonds from the semiconductor to the contact, up to 1.2 times the sum of the covalent radii, are 18 Si–Ti of 2.52 to 3.15 Å and 6 Si–Si of 2.41 to 2.45 Å. The slab has 29 Å of the semiconductor under 17 Å of the contact. The contact's far face is held on the strained crystal's sites, and is bare. The clean slab is calculated without spin, though r²SCAN would give that face moments of up to 0.5 μB an atom. Hydrogen closes every bond of the semiconductor's far face. The learned potential PET-MAD searched over where each crystal ends and how the two lie, with single atoms of Ti and Si added or removed, and r²SCAN relaxed 10 of its lowest structures. The lowest of those was taken. Short anneals with that potential then found no lower arrangement of the same atoms. The search may have missed a lower structure, and kept only abrupt ones, so any mixing or further reaction of the two crystals is left out. The structure wasn't compared with a measured one.", "definitions": "The segregation energy is that of the cell with O on the lowest site found at the interface, less that with it on the lowest found in one side's interior, both as an interstitial. It is negative where the dopant prefers the interface, which reaches from about 3.4 Å under the boundary to 4.2 Å over it. The boundary is the height at which Si, below, meets C54-TiSi₂. The energies in sites count from that lowest site at the interface. Every cell is neutral and has one dopant, so in an interior too the dopants form a sheet. Its carriers can pass to the other side, 1 to 2 nm away, so that reference isn't a bulk crystal's at a set Fermi level. The shift is the doped cell's barrier for electrons less the clean cell's, from the electrostatic potential at the deep atoms of each side, so that it includes any band bending in the first 1 to 2 nm. The barrier for holes changes by as much the other way. A barrier lies between the Fermi level and a band edge of bulk Si, and is negative where the Fermi level is in that band. O was also tried in place of Si or Ti, with DFT only where the potential put that near the lowest. Sites that replace different atoms are compared at the chemical potentials that the crystals Si and TiSi₂ set.", "warnings": ["In r²SCAN the fit leaves C54-TiSi₂ under a mean tension of 5.6 GPa, which can move a misfitting dopant's energy there by tenths of an eV from a relaxed film's."], "dopant_density_in_1e14_per_cm2": 1.35, "segregation_energy_eV": {"from the interior of Si": {"r2SCAN": -0.7, "HSE06": -0.61}, "from the interior of C54-TiSi₂": {"r2SCAN": -1.93, "HSE06": -1.95}}, "electron_barrier_shift_eV": {"r2SCAN": -0.01, "HSE06": -0.01}, "lowest_site_at_the_interface": {"relaxed_in": "r2SCAN", "place": "the interface", "sort": "as an interstitial", "height_over_the_boundary_A": -0.2, "neighbours": "1 Si at 1.69 Å and 2 Ti at 2.00 to 2.07 Å"}, "partition_energy_eV": {"inside C54-TiSi₂ less inside Si": {"r2SCAN": 1.23, "HSE06": 1.34}}, "barriers_eV": {"r2SCAN": {"clean": {"for electrons": 0.27, "for holes": 0.51}, "doped": {"for electrons": 0.26, "for holes": 0.52}}, "HSE06": {"clean": {"for electrons": 0.38, "for holes": 0.77}, "doped": {"for electrons": 0.37, "for holes": 0.78}}}, "at_a_lower_density_in_r2SCAN": {"dopant_density_in_1e14_per_cm2": 0.67, "segregation_energy_eV": {"from the interior of Si": -0.73, "from the interior of C54-TiSi₂": -1.92}, "electron_barrier_shift_eV": 0.0, "neighbours_at_the_interface": "1 Si at 1.69 Å and 2 Ti at 2.00 to 2.06 Å"}, "sites": [{"relaxed_in": "r2SCAN", "place": "the interior of Si", "sort": "as an interstitial", "height_over_the_boundary_A": -14.4, "neighbours": "2 Si at 1.61 Å", "counts_as_the_interface": false, "energy_eV": {"r2SCAN": 0.7, "HSE06": 0.61}}, {"relaxed_in": "r2SCAN", "place": "the interior of Si", "sort": "as an interstitial", "height_over_the_boundary_A": -13.0, "neighbours": "2 Si at 1.61 Å", "counts_as_the_interface": false, "energy_eV": {"r2SCAN": 0.72}}, {"relaxed_in": "r2SCAN", "place": "the interface", "sort": "as an interstitial", "height_over_the_boundary_A": -1.7, "neighbours": "2 Si at 1.69 Å and 1 Ti at 2.15 Å", "largest_move_of_another_atom_A": 0.7, "counts_as_the_interface": true, "energy_eV": {"r2SCAN": 0.15}, "electron_barrier_shift_eV": {"r2SCAN": -0.02}}, {"relaxed_in": "r2SCAN", "place": "the interface", "sort": "as an interstitial", "height_over_the_boundary_A": -0.5, "neighbours": "2 Si at 1.68 to 1.70 Å and 1 Ti at 2.12 Å", "counts_as_the_interface": true, "energy_eV": {"r2SCAN": 0.02, "HSE06": -0.04}, "electron_barrier_shift_eV": {"r2SCAN": -0.03, "HSE06": -0.03}}, {"relaxed_in": "r2SCAN", "place": "the interface", "sort": "as an interstitial", "height_over_the_boundary_A": -0.4, "neighbours": "2 Si at 1.66 to 1.71 Å and 1 Ti at 2.32 Å", "counts_as_the_interface": true, "energy_eV": {"r2SCAN": 0.2}, "electron_barrier_shift_eV": {"r2SCAN": 0.01}}, {"relaxed_in": "r2SCAN", "place": "the interface", "sort": "as an interstitial", "height_over_the_boundary_A": -0.2, "neighbours": "1 Si at 1.69 Å and 2 Ti at 2.00 to 2.07 Å", "counts_as_the_interface": true, "energy_eV": {"r2SCAN": 0.0, "HSE06": 0.0}, "electron_barrier_shift_eV": {"r2SCAN": -0.01, "HSE06": -0.01}}, {"relaxed_in": "r2SCAN", "place": "the interior of C54-TiSi₂", "sort": "as an interstitial", "height_over_the_boundary_A": 9.2, "neighbours": "2 Si at 1.78 to 1.81 Å and 2 Ti at 2.02 Å", "counts_as_the_interface": false, "energy_eV": {"r2SCAN": 1.94}}, {"relaxed_in": "r2SCAN", "place": "the interior of C54-TiSi₂", "sort": "as an interstitial", "height_over_the_boundary_A": 10.1, "neighbours": "2 Si at 1.69 to 1.70 Å and 2 Ti at 2.25 to 2.27 Å", "counts_as_the_interface": false, "energy_eV": {"r2SCAN": 1.93, "HSE06": 1.95}}], "change_in_an_electrons_potential_energy": {"about": "In r²SCAN, with the dopant on that lowest site: the median over the other atoms in slices of 4 Å, against the deep atoms of Si.", "height_over_the_boundary_A": [-29, -26, -22, -18, -14, -10, -6, -2, 2, 6, 10, 14, 17], "eV": [0.0, 0.0, 0.0, 0.0, 0.0, 0.0, 0.0, 0.02, 0.03, 0.02, 0.01, 0.01, 0.01]}, "structures": {"about": "Cartesian positions in Å, both relaxed in r²SCAN. The doped one has the lowest site at the interface, and began from PET-MAD's relaxed structure. Atoms count from 1.", "cell": [[3.8496, 7.6993, 0.0], [-7.6993, 3.8496, 0.0], [0.0, 0.0, 59.586]], "boundary_z": 36.43, "held_atoms": [1, 2, 9, 10, 17, 18, 25, 26, 33, 34, 41, 42, 43, 44, 45, 46, 47, 48, 49, 50, 173, 174, 175, 176, 177, 178, 200, 201, 202, 203, 204, 205], "clean": ["Si -3.531 3.839 7.873", "Si -3.879 5.763 9.159", "Si -1.948 1.913 10.519", "Si -1.911 3.838 11.879", "Si -3.836 11.537 13.239", "Si 0.011 1.913 14.600", "Si -1.914 9.612 15.961", "Si -5.763 3.837 17.322", "Si -3.531 7.689 7.875", "Si -3.879 9.614 9.160", "Si -1.949 5.763 10.519", "Si -1.911 7.688 11.878", "Si 0.014 3.838 13.239", "Si 0.011 5.762 14.600", "Si -5.763 5.762 15.961", "Si -5.763 7.687 17.322", "Si -7.380 3.839 7.875", "Si -0.028 1.913 9.161", "Si -1.948 9.613 10.519", "Si -5.760 3.838 11.879", "Si 0.014 7.687 13.239", "Si 0.011 9.612 14.600", "Si 1.936 5.762 15.961", "Si 1.936 7.686 17.322", "Si 0.321 3.838 7.875", "Si -0.029 5.763 9.159", "Si -5.798 5.763 10.520", "Si -5.761 7.688 11.879", "Si -3.836 3.838 13.240", "Si -3.839 5.763 14.600", "Si -1.914 1.912 15.961", "Si -1.913 3.837 17.321", "Si 0.317 7.688 7.872", "Si -0.027 9.613 9.159", "Si 1.900 5.764 10.519", "Si 1.938 7.688 11.879", "Si -3.836 7.688 13.239", "Si -3.838 9.612 14.600", "Si -1.914 5.762 15.961", "Si -1.913 7.687 17.322", "H -2.058 3.840 7.670", "H -4.098 3.837 6.500", "H -4.095 7.688 6.501", "H -2.058 7.689 7.674", "H -5.907 3.838 7.671", "H 3.602 7.690 6.502", "H -0.246 3.837 6.502", "H 1.794 3.838 7.672", "H 1.790 7.686 7.668", "H -0.251 7.690 6.500", "Si 0.012 7.686 18.684", "Si 0.012 9.612 20.044", "Si 1.936 5.760 21.405", "Si 1.936 7.684 22.766", "Si -3.835 7.686 24.127", "Si -3.837 9.610 25.489", "Si -1.905 5.751 26.850", "Si -1.908 7.671 28.208", "Si 0.021 3.839 29.586", "Si -3.837 3.837 18.683", "Si -3.837 5.761 20.044", "Si -1.913 1.911 21.406", "Si -1.912 3.836 22.767", "Si -3.840 11.534 24.127", "Si 0.008 1.909 25.487", "Si -1.916 9.605 26.854", "Si -5.755 3.841 28.201", "Si 0.012 7.683 29.579", "Si -3.838 7.686 18.683", "Si -3.838 9.611 20.044", "Si -1.913 5.761 21.406", "Si -1.911 7.687 22.766", "Si 0.015 3.834 24.127", "Si 0.018 5.758 25.489", "Si -5.761 5.760 26.838", "Si -5.768 7.680 28.202", "Si -3.844 3.828 29.583", "Si -3.838 11.536 18.683", "Si 0.012 1.912 20.044", "Si -1.912 9.611 21.405", "Si -5.764 3.837 22.766", "Si 0.012 7.685 24.130", "Si 0.008 9.612 25.489", "Si 1.941 5.765 26.854", "Si 1.934 7.698 28.210", "Si -3.843 7.651 29.551", "Si 0.011 3.836 18.683", "Si 0.012 5.761 20.044", "Si -5.762 5.761 21.404", "Si -5.760 7.684 22.766", "Si -3.839 3.836 24.126", "Si -3.831 5.761 25.487", "Si -1.919 1.918 26.850", "Si -1.911 3.834 28.227", "Si -7.679 3.871 29.552", "Si 0.011 5.763 30.950", "Si -5.757 5.755 32.384", "Si -5.655 7.774 33.661", "Si -3.944 3.662 35.020", "Si -4.582 5.644 36.228", "Si 0.014 9.603 30.949", "Si 1.999 5.780 32.226", "Si 2.007 7.657 33.621", "Si -3.801 7.712 35.158", "Si -3.839 9.612 36.748", "Si -3.857 5.744 30.957", "Si -1.898 1.907 32.310", "Si -1.922 3.835 33.662", "Si 3.833 7.658 35.160", "Si 0.685 2.072 36.230", "Si -3.834 9.611 30.833", "Si -1.931 5.760 32.307", "Si -1.978 7.708 33.617", "Si 0.112 4.029 34.951", "Si -0.353 5.997 36.362", "Si 0.034 1.926 30.965", "Si -1.970 9.592 32.232", "Si -5.851 3.742 33.677", "Si 0.014 7.683 34.804", "Si 0.394 9.356 36.374", "Ti -2.752 6.849 37.665", "Ti -5.762 5.777 38.760", "Si 1.625 6.012 37.725", "Si -0.051 3.373 38.125", "Si -2.544 2.439 38.929", "Si -1.269 5.300 38.936", "Ti -4.808 2.893 40.024", "Ti -3.836 9.631 41.186", "Si -0.351 2.052 40.127", "Si 2.253 7.442 40.070", "Si -0.561 6.504 41.273", "Si 0.587 8.920 41.274", "Ti -2.869 6.760 42.425", "Si 1.619 6.043 42.448", "Si 0.325 3.584 42.434", "Ti -1.080 0.867 37.678", "Ti 0.019 7.718 38.804", "Si -3.754 4.366 38.090", "Si -1.603 9.394 37.723", "Si -4.512 8.205 38.916", "Si -3.165 11.054 38.918", "Ti 0.992 4.835 40.039", "Ti -1.911 3.861 41.201", "Si -2.228 7.977 40.060", "Si -3.476 5.657 40.122", "Si -6.337 4.548 41.267", "Si -5.185 7.016 41.266", "Ti -0.953 0.960 42.428", "Si -4.145 4.136 42.434", "Si -1.593 9.377 42.445", "Ti -1.884 3.823 36.472", "Ti -5.761 5.784 43.600", "Si -2.524 2.618 43.611", "Si -1.297 5.104 43.611", "Ti -4.798 2.901 44.789", "Ti -3.836 9.634 45.983", "Si -0.323 2.212 44.799", "Si 2.271 7.431 44.808", "Si -0.603 6.457 45.992", "Si 0.631 8.962 45.993", "Ti -2.872 6.744 47.177", "Ti -5.760 5.784 48.353", "Si 1.600 6.068 47.183", "Si 0.354 3.576 47.178", "Si -2.526 2.635 48.361", "Si -1.295 5.084 48.361", "Ti -4.799 2.898 49.555", "Ti -3.835 9.633 50.735", "Si -0.326 2.189 49.562", "Si 2.277 7.450 49.563", "Si -0.602 6.476 50.767", "Si 0.631 8.942 50.768", "Ti -2.873 6.745 51.897", "Ti -5.760 5.783 53.086", "Si 1.596 6.060 51.897", "Si 0.357 3.582 51.898", "Si -2.529 2.619 53.086", "Si -1.290 5.097 53.085", "Ti 0.013 7.712 43.602", "Si -4.449 8.388 43.618", "Si -3.224 10.879 43.618", "Ti 0.976 4.818 44.790", "Ti -1.911 3.860 45.987", "Si -2.244 7.988 44.808", "Si -3.498 5.507 44.798", "Si -6.380 4.536 45.990", "Si -5.141 7.033 45.989", "Ti -0.950 0.975 47.177", "Ti 0.014 7.709 48.352", "Si -4.176 4.143 47.178", "Si -1.573 9.350 47.183", "Si -4.449 8.405 48.363", "Si -3.222 10.862 48.363", "Ti 0.977 4.819 49.555", "Ti -1.911 3.859 50.736", "Si -2.249 7.967 49.563", "Si -3.495 5.529 49.562", "Si -6.375 4.555 50.769", "Si -5.145 7.012 50.770", "Ti -0.948 0.971 51.897", "Ti 0.014 7.708 53.086", "Si -4.179 4.135 51.897", "Si -1.568 9.356 51.898", "Si -4.454 8.393 53.086", "Si -3.215 10.872 53.085"], "doped": ["Si -3.531 3.839 7.754", "Si -3.879 5.763 9.040", "Si -1.947 1.906 10.401", "Si -1.906 3.829 11.760", "Si -3.829 11.521 13.121", "Si 0.022 1.895 14.481", "Si -1.902 9.588 15.843", "Si -5.747 3.812 17.204", "Si -3.531 7.689 7.756", "Si -3.879 9.614 9.041", "Si -1.948 5.755 10.400", "Si -1.906 7.678 11.759", "Si 0.021 3.822 13.120", "Si 0.022 5.745 14.481", "Si -5.752 5.739 15.843", "Si -5.747 7.661 17.204", "Si -7.380 3.839 7.755", "Si -0.028 1.913 9.042", "Si -1.947 9.605 10.399", "Si -5.755 3.828 11.760", "Si 0.020 7.672 13.120", "Si 0.022 9.595 14.481", "Si 1.948 5.739 15.842", "Si 1.952 7.661 17.204", "Si 0.321 3.838 7.756", "Si -0.029 5.763 9.040", "Si -5.797 5.755 10.401", "Si -5.755 7.679 11.760", "Si -3.829 3.822 13.121", "Si -3.828 5.745 14.481", "Si -1.902 1.889 15.842", "Si -1.897 3.812 17.203", "Si 0.317 7.688 7.753", "Si -0.027 9.613 9.040", "Si 1.901 5.756 10.400", "Si 1.944 7.678 11.760", "Si -3.829 7.672 13.120", "Si -3.828 9.595 14.482", "Si -1.902 5.739 15.842", "Si -1.897 7.662 17.204", "H -2.058 3.840 7.551", "H -4.098 3.837 6.381", "H -4.095 7.688 6.382", "H -2.058 7.689 7.555", "H -5.907 3.838 7.552", "H 3.602 7.690 6.383", "H -0.246 3.837 6.383", "H 1.794 3.838 7.552", "H 1.790 7.686 7.548", "H -0.251 7.690 6.381", "Si 0.029 7.655 18.565", "Si 0.033 9.578 19.926", "Si 1.958 5.721 21.288", "Si 1.961 7.644 22.649", "Si -3.808 7.640 24.009", "Si -3.806 9.564 25.369", "Si -1.877 5.695 26.735", "Si -1.878 7.616 28.091", "Si 0.064 3.789 29.463", "Si -3.821 3.806 18.564", "Si -3.816 5.729 19.926", "Si -1.891 1.872 21.288", "Si -1.887 3.795 22.650", "Si -3.811 11.488 24.007", "Si 0.040 1.859 25.370", "Si -1.884 9.552 26.735", "Si -5.719 3.786 28.083", "Si 0.038 7.620 29.467", "Si -3.821 7.655 18.565", "Si -3.817 9.578 19.926", "Si -1.891 5.722 21.288", "Si -1.886 7.646 22.648", "Si 0.040 3.788 24.010", "Si 0.045 5.709 25.373", "Si -5.729 5.709 26.723", "Si -5.727 7.632 28.083", "Si -3.805 3.753 29.463", "Si -3.821 11.505 18.565", "Si 0.032 1.879 19.926", "Si -1.890 9.572 21.286", "Si -5.737 3.796 22.646", "Si 0.038 7.638 24.013", "Si 0.039 9.563 25.372", "Si 1.974 5.714 26.734", "Si 1.965 7.638 28.099", "Si -3.806 7.595 29.441", "Si 0.028 3.805 18.565", "Si 0.032 5.728 19.926", "Si -5.740 5.722 21.286", "Si -5.736 7.643 22.649", "Si -3.813 3.790 24.009", "Si -3.802 5.713 25.369", "Si -1.885 1.858 26.733", "Si -1.873 3.771 28.108", "Si -7.642 3.808 29.436", "Si 0.038 5.702 30.846", "Si -5.694 5.652 32.232", "Si -5.603 7.668 33.467", "Si -3.948 3.627 35.014", "Si -4.719 5.632 36.180", "Si 0.035 9.531 30.842", "Si 2.030 5.728 32.111", "Si 2.090 7.637 33.476", "Si -3.845 7.646 35.061", "Si -3.855 9.558 36.649", "Si -3.799 5.667 30.826", "Si -1.849 1.861 32.159", "Si -1.940 3.747 33.560", "Si 3.863 7.596 35.070", "Si 0.591 2.020 36.182", "Si -3.791 9.553 30.733", "Si -1.900 5.690 32.219", "Si -1.957 7.622 33.564", "Si 0.145 3.802 34.694", "Si 0.081 5.822 35.916", "Si 0.087 1.874 30.828", "Si -1.940 9.510 32.161", "Si -5.808 3.675 33.593", "Si 0.113 7.753 34.643", "Si 0.403 9.302 36.361", "Ti -2.783 6.788 37.642", "Ti -5.811 5.801 38.757", "Si 1.614 6.060 37.699", "Si -0.097 3.438 38.120", "Si -2.556 2.523 38.938", "Si -1.289 5.381 39.048", "Ti -4.845 2.908 40.000", "Ti -3.857 9.646 41.169", "Si -0.374 2.083 40.128", "Si 2.248 7.489 40.089", "Si -0.577 6.552 41.278", "Si 0.574 8.956 41.266", "Ti -2.891 6.784 42.425", "Si 1.605 6.069 42.448", "Si 0.316 3.615 42.431", "Ti -1.132 0.913 37.701", "Ti 0.033 7.813 38.846", "Si -3.847 4.364 38.040", "Si -1.646 9.369 37.691", "Si -4.554 8.210 38.850", "Si -3.198 11.079 38.885", "Ti 0.995 4.876 40.033", "Ti -1.925 3.907 41.207", "Si -2.263 7.979 40.042", "Si -3.527 5.648 40.118", "Si -6.361 4.566 41.256", "Si -5.201 7.044 41.258", "Ti -0.967 0.988 42.433", "Si -4.168 4.156 42.432", "Si -1.613 9.400 42.438", "Ti -1.885 3.914 36.457", "Ti -5.777 5.808 43.595", "Si -2.536 2.648 43.611", "Si -1.308 5.137 43.614", "Ti -4.812 2.915 44.787", "Ti -3.846 9.655 45.981", "Si -0.333 2.236 44.800", "Si 2.261 7.454 44.808", "Si -0.613 6.479 45.991", "Si 0.624 8.986 45.996", "Ti -2.882 6.758 47.176", "Ti -5.765 5.802 48.352", "Si 1.591 6.083 47.184", "Si 0.346 3.592 47.177", "Si -2.529 2.652 48.361", "Si -1.301 5.100 48.360", "Ti -4.803 2.904 49.553", "Ti -3.836 9.645 50.734", "Si -0.329 2.199 49.562", "Si 2.273 7.459 49.562", "Si -0.602 6.486 50.765", "Si 0.630 8.950 50.770", "Ti -2.873 6.745 51.897", "Ti -5.760 5.783 53.086", "Si 1.596 6.060 51.897", "Si 0.357 3.582 51.898", "Si -2.529 2.619 53.086", "Si -1.290 5.097 53.085", "Ti 0.002 7.748 43.606", "Si -4.463 8.410 43.616", "Si -3.238 10.903 43.616", "Ti 0.965 4.839 44.788", "Ti -1.919 3.884 45.987", "Si -2.257 8.006 44.806", "Si -3.513 5.525 44.794", "Si -6.389 4.557 45.984", "Si -5.151 7.050 45.987", "Ti -0.956 0.989 47.177", "Ti 0.009 7.728 48.352", "Si -4.185 4.156 47.177", "Si -1.581 9.366 47.180", "Si -4.454 8.421 48.362", "Si -3.227 10.877 48.361", "Ti 0.972 4.825 49.555", "Ti -1.911 3.872 50.735", "Si -2.253 7.975 49.563", "Si -3.500 5.536 49.561", "Si -6.376 4.563 50.766", "Si -5.145 7.021 50.771", "Ti -0.948 0.971 51.897", "Ti 0.014 7.708 53.086", "Si -4.179 4.135 51.897", "Si -1.568 9.356 51.898", "Si -4.454 8.393 53.086", "Si -3.215 10.872 53.085", "O -1.579 5.873 36.222"]}, "run_times": ["r²SCAN relaxation in our DFT code, 37 runs (205 to 206 atoms): 293 to 1,351 s each on 16 vCPUs (AMD EPYC).", "search of the dopant's sites with the learned potential PET-MAD (205 atoms): 1,010 s on 16 vCPUs (AMD EPYC).", "r²SCAN single point in our DFT code, 21 runs (2 to 206 atoms): 3 to 935 s each on 16 vCPUs (AMD EPYC).", "run in our DFT code that needed a larger machine, 2 runs (206 atoms): 550 to 626 s each on 16 vCPUs (AMD EPYC).", "r²SCAN single point in our DFT code, 5 runs (206 to 411 atoms): 261 to 563 s each on 32 vCPUs (AMD EPYC).", "r²SCAN single point in our DFT code (206 atoms): 1,980 s on 32 vCPUs (AMD EPYC).", "HSE06 single point in our DFT code, 10 runs (205 to 206 atoms): 188 to 565 s each on 32 vCPUs (AMD EPYC).", "r²SCAN relaxation in our DFT code, 4 runs (410 to 411 atoms): 339 to 465 s each on 32 vCPUs (AMD EPYC).", "r²SCAN band edges of a bulk crystal in our DFT code, 2 runs (2 atoms): 5 s each on 16 vCPUs (AMD EPYC).", "HSE06 band edges of a bulk crystal in our DFT code (2 atoms): 7 s on 16 vCPUs (AMD EPYC)."]}